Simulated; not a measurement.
{"formula": "BaSn(OH)6", "space_group": "P2_1/c", "property": "phonon spectrum", "method": {"name": "harmonic phonons by finite displacements in r²SCAN", "program": "The DFT code for the forces and phonopy 4.13 for the interpolation, with our own scripts for the force constants and sums", "known_error": "In our tests of r²SCAN on insulators without moments, the highest optical frequency at Γ, without any longitudinal shift, was typically 1.3% from the measured one (91 crystals) and the entropy at 298 K 1.2% (62), with nine in ten within about 6 and 4%, but one soft polar mode was 30% too low."}, "notes": ["The force constants are from frozen waves at 8 distinct wavevectors, on a superlattice that is at least 12 Å across.", "The LO–TO splitting is from Born charges and ε∞ found by perturbation theory with r²SCAN.", "The sums over the modes are given whether or not the crystal survives to each temperature, and leave out anharmonicity and thermal expansion.", "An instability between the calculated wavevectors could be missed, as could a weak one to a uniform strain.", "The Debye temperature is that of a Debye spectrum with the same mean frequency, and can lie far from the usual one, which rests on the sound waves.", "The dispersion's lines are in the reciprocal axes of the conventional cell, and run from Γ up to the wave that doubles the primitive cell. A point with * is interpolated, which is least sure for the lowest branches, and can make a real mode imaginary. At ζ = 0 the longitudinal modes have their shift for that direction. Only the lowest and the highest modes are listed, and … stands for the rest.", "Wavevectors q are in the reciprocal axes of the conventional cell.", "The values leave out spin–orbit coupling.", "The remaining notes are on the crystal's structure and ground state.", "The gap in r²SCAN is typically 20 to 30% too narrow, by our tests."], "caution": "Some of these results are doubtful; see the notes after them.", "values": {"has_imaginary_modes": null, "highest_frequency_cm-1": 3784, "optical_frequencies_at_gamma_cm-1": [35, 46, 47, 57, 64, 71, 72, 73, 83, 89, 90, 95, 98, 107, 111, 115, 118, 120, 122, 123, 126, 130, 136, 144, 148, 157, 162, 162, 170, 181, 186, 186, 190, 197, 202, 207, 212, 217, 226, 228, 229, 232, 236, 241, 241, 242, 244, 245, 252, 254, 265, 274, 278, 280, 280, 291, 295, 298, 303, 304, 304, 307, 320, 321, 328, 333, 334, 340, 349, 352, 356, 392, 400, 420, 430, 435, 440, 442, 445, 456, 458, 465, 473, 480, 488, 495, 496, 499, 506, 521, 523, 525, 526, 532, 532, 540, 546, 550, 554, 564, 577, 735, 737, 737, 759, 789, 789, 790, 797, 800, 802, 807, 813, 849, 854, 856, 868, 879, 883, 887, 890, 911, 921, 930, 944, 995, 1007, 1008, 1021, 1025, 1036, 1042, 1043, 1074, 1080, 1090, 1096, 1161, 1163, 1170, 1171, 3298, 3300, 3311, 3316, 3409, 3410, 3411, 3417, 3458, 3458, 3461, 3474, 3476, 3477, 3488, 3494, 3735, 3735, 3742, 3743, 3779, 3780, 3783, 3784], "frequencies_at_zone_boundary_cm-1": {"q = (1/2, 0, 1/2)": [30, 30, 37, 37, 52, 52, 61, 61, 73, 73, 80, 80, 90, 90, 96, 96, 103, 103, 111, 111, 122, 122, 128, 128, 133, 133, 149, 149, 158, 158, 169, 169, 174, 174, 194, 194, 201, 201, 211, 211, 217, 217, 233, 233, 236, 236, 242, 242, 246, 246, 259, 259, 265, 265, 279, 279, 280, 280, 294, 294, 297, 297, 305, 305, 309, 309, 336, 336, 341, 341, 345, 345, 351, 351, 396, 396, 432, 432, 434, 434, 444, 444, 456, 456, 473, 473, 492, 492, 499, 499, 503, 503, 519, 519, 530, 530, 540, 540, 544, 544, 549, 549, 575, 575, 737, 737, 751, 751, 790, 790, 796, 796, 799, 799, 808, 808, 846, 846, 870, 870, 884, 884, 890, 890, 915, 915, 940, 940, 1003, 1003, 1013, 1013, 1027, 1027, 1047, 1047, 1082, 1082, 1088, 1088, 1164, 1164, 1170, 1170, 3304, 3304, 3316, 3316, 3410, 3410, 3414, 3414, 3460, 3460, 3473, 3473, 3482, 3482, 3492, 3492, 3735, 3735, 3743, 3743, 3780, 3780, 3784, 3784], "q = (1/2, 0, 0)": [32, 35, 43, 53, 56, 58, 64, 64, 65, 69, 70, 81, 84, 87, 90, 94, 98, 104, 116, 119, 122, 122, 129, 133, 137, 140, 141, 149, 150, 158, 168, 175, 179, 179, 185, 188, 191, 196, 211, 216, 218, 228, 230, 232, 234, 238, 240, 242, 244, 255, 256, 256, 268, 269, 270, 274, 276, 289, 289, 294, 299, 301, 306, 310, 311, 312, 324, 333, 337, 337, 342, 344, 356, 358, 393, 404, 426, 429, 435, 435, 437, 450, 454, 472, 476, 476, 479, 482, 493, 497, 504, 514, 516, 521, 522, 528, 540, 542, 544, 546, 548, 555, 559, 602, 732, 744, 746, 747, 789, 792, 793, 797, 804, 807, 807, 812, 840, 849, 868, 875, 881, 882, 888, 892, 910, 920, 931, 943, 1003, 1007, 1008, 1018, 1020, 1032, 1046, 1048, 1073, 1079, 1090, 1094, 1163, 1163, 1166, 1177, 3298, 3300, 3313, 3318, 3412, 3412, 3413, 3416, 3460, 3464, 3465, 3465, 3481, 3483, 3495, 3505, 3735, 3735, 3742, 3743, 3779, 3780, 3784, 3784], "q = (0, 0, 1/2)": [33, 33, 40, 40, 54, 54, 63, 63, 67, 67, 73, 73, 83, 83, 91, 91, 108, 108, 118, 118, 121, 121, 128, 128, 133, 133, 150, 150, 159, 159, 167, 167, 179, 179, 192, 192, 202, 202, 205, 205, 224, 224, 229, 229, 237, 237, 240, 240, 249, 249, 256, 256, 261, 261, 272, 272, 280, 280, 292, 292, 301, 301, 307, 307, 321, 321, 329, 329, 334, 334, 347, 347, 353, 353, 396, 396, 427, 427, 444, 444, 446, 446, 452, 452, 470, 470, 482, 482, 500, 500, 508, 508, 517, 517, 527, 527, 536, 536, 544, 544, 553, 553, 576, 576, 738, 738, 751, 751, 791, 791, 797, 797, 804, 804, 811, 811, 850, 850, 864, 864, 879, 879, 891, 891, 915, 915, 942, 942, 1000, 1000, 1014, 1014, 1033, 1033, 1041, 1041, 1082, 1082, 1089, 1089, 1163, 1163, 1172, 1172, 3306, 3306, 3314, 3314, 3410, 3410, 3418, 3418, 3458, 3458, 3465, 3465, 3485, 3485, 3491, 3491, 3735, 3735, 3743, 3743, 3780, 3780, 3784, 3784], "q = (1/2, 1/2, 0)": [44, 44, 59, 59, 63, 63, 68, 68, 73, 73, 80, 80, 85, 85, 90, 90, 107, 107, 114, 114, 123, 123, 126, 126, 136, 136, 146, 146, 163, 163, 170, 170, 174, 174, 197, 197, 198, 198, 203, 203, 218, 218, 230, 230, 231, 231, 242, 242, 250, 250, 254, 254, 263, 263, 265, 265, 281, 281, 292, 292, 300, 300, 309, 309, 316, 316, 322, 322, 334, 334, 345, 345, 352, 352, 395, 395, 435, 435, 442, 442, 446, 446, 453, 453, 470, 470, 485, 485, 500, 500, 511, 511, 517, 517, 531, 531, 538, 538, 543, 543, 549, 549, 568, 568, 739, 739, 744, 744, 790, 790, 798, 798, 801, 801, 815, 815, 846, 846, 856, 856, 893, 893, 900, 900, 919, 919, 931, 931, 1002, 1002, 1012, 1012, 1034, 1034, 1047, 1047, 1074, 1074, 1091, 1091, 1163, 1163, 1170, 1170, 3299, 3299, 3315, 3315, 3413, 3413, 3416, 3416, 3461, 3461, 3464, 3464, 3481, 3481, 3485, 3485, 3739, 3739, 3740, 3740, 3780, 3780, 3784, 3784], "q = (0, 1/2, 0)": [48, 48, 61, 61, 65, 65, 71, 71, 73, 73, 80, 80, 84, 84, 90, 90, 101, 101, 111, 111, 127, 127, 132, 132, 136, 136, 140, 140, 161, 161, 169, 169, 179, 179, 187, 187, 202, 202, 216, 216, 222, 222, 224, 224, 231, 231, 236, 236, 242, 242, 251, 251, 263, 263, 274, 274, 281, 281, 287, 287, 302, 302, 305, 305, 314, 314, 325, 325, 336, 336, 343, 343, 356, 356, 394, 394, 433, 433, 442, 442, 444, 444, 454, 454, 471, 471, 483, 483, 502, 502, 513, 513, 521, 521, 525, 525, 540, 540, 545, 545, 548, 548, 564, 564, 735, 735, 748, 748, 789, 789, 795, 795, 804, 804, 818, 818, 843, 843, 856, 856, 892, 892, 899, 899, 919, 919, 931, 931, 1000, 1000, 1012, 1012, 1035, 1035, 1047, 1047, 1074, 1074, 1093, 1093, 1162, 1162, 1171, 1171, 3300, 3300, 3315, 3315, 3412, 3412, 3414, 3414, 3460, 3460, 3464, 3464, 3477, 3477, 3487, 3487, 3739, 3739, 3740, 3740, 3780, 3780, 3784, 3784], "q = (1/2, 1/2, 1/2)": [49, 49, 56, 56, 63, 63, 70, 70, 74, 74, 77, 77, 81, 81, 91, 91, 101, 101, 113, 113, 122, 122, 132, 132, 134, 134, 139, 139, 163, 163, 174, 174, 182, 182, 199, 199, 201, 201, 209, 209, 213, 213, 221, 221, 235, 235, 244, 244, 248, 248, 258, 258, 259, 259, 272, 272, 277, 277, 292, 292, 295, 295, 306, 306, 316, 316, 329, 329, 330, 330, 346, 346, 352, 352, 394, 394, 437, 437, 440, 440, 443, 443, 460, 460, 466, 466, 483, 483, 495, 495, 514, 514, 523, 523, 528, 528, 538, 538, 542, 542, 549, 549, 568, 568, 736, 736, 746, 746, 792, 792, 794, 794, 808, 808, 811, 811, 844, 844, 858, 858, 896, 896, 898, 898, 923, 923, 927, 927, 1000, 1000, 1017, 1017, 1033, 1033, 1040, 1040, 1082, 1082, 1089, 1089, 1166, 1166, 1167, 1167, 3303, 3303, 3312, 3312, 3412, 3412, 3414, 3414, 3461, 3461, 3464, 3464, 3477, 3477, 3487, 3487, 3739, 3739, 3740, 3740, 3780, 3780, 3784, 3784], "q = (0, 1/2, 1/2)": [55, 55, 55, 55, 59, 59, 66, 66, 78, 78, 79, 79, 88, 88, 98, 98, 106, 106, 115, 115, 116, 116, 128, 128, 136, 136, 147, 147, 159, 159, 169, 169, 177, 177, 187, 187, 199, 199, 216, 216, 217, 217, 226, 226, 237, 237, 240, 240, 245, 245, 259, 259, 259, 259, 274, 274, 277, 277, 286, 286, 297, 297, 306, 306, 315, 315, 328, 328, 333, 333, 347, 347, 353, 353, 394, 394, 431, 431, 441, 441, 446, 446, 454, 454, 479, 479, 483, 483, 497, 497, 501, 501, 524, 524, 529, 529, 543, 543, 545, 545, 550, 550, 563, 563, 738, 738, 744, 744, 791, 791, 792, 792, 807, 807, 814, 814, 849, 849, 854, 854, 896, 896, 896, 896, 923, 923, 928, 928, 998, 998, 1019, 1019, 1034, 1034, 1038, 1038, 1082, 1082, 1087, 1087, 1164, 1164, 1169, 1169, 3306, 3306, 3307, 3307, 3414, 3414, 3415, 3415, 3461, 3461, 3462, 3462, 3481, 3481, 3483, 3483, 3739, 3739, 3740, 3740, 3780, 3780, 3784, 3784]}, "dispersion_cm-1": {"(ζ, 0, 0)": {"ζ = 0": [0, 0, 0, 36, 46, 47, 59, 64, 72, 73, 77, 83, 89, 90, 95, 106, 107, "…", 3743, 3779, 3780, 3783, 3784], "ζ = 1/4*": [23, 26, 35, 40, 46, 56, 58, 64, 69, 70, 74, 78, 89, 92, 94, "…", 3743, 3779, 3780, 3783, 3784], "ζ = 1/2": [32, 35, 43, 53, 56, 58, 63, 64, 65, 69, 70, 81, 84, 87, 90, "…", 3742, 3743, 3779, 3780, 3784, 3784]}, "(0, ζ, 0)": {"ζ = 0": [0, 0, 0, 35, 46, 47, 57, 64, 71, 72, 73, 84, 89, 90, 95, 98, 107, "…", 3743, 3779, 3780, 3784, 3784], "ζ = 1/4*": [28, 36, 52, 53, 58, 59, 60, 67, 70, 74, 75, 75, 82, 83, 94, 102, "…", 3742, 3779, 3780, 3784, 3784], "ζ = 1/2": [48, 48, 61, 61, 65, 65, 71, 71, 73, 73, 80, 80, 84, 84, 90, 90, 101, 101, 111, 111, 127, 127, 132, 132, 136, 136, 140, 140, 161, 161, "…", 3487, 3487, 3739, 3739, 3740, 3740, 3780, 3780, 3784, 3784]}, "(0, 0, ζ)": {"ζ = 0": [0, 0, 0, 35, 46, 47, 57, 64, 72, 72, 73, 83, 89, 90, 95, 100, 107, "…", 3743, 3779, 3780, 3783, 3784], "ζ = 1/4*": [18, 22, 36, 40, 43, 54, 54, 63, 69, 70, 75, 78, 87, 90, 91, "…", 3743, 3779, 3780, 3783, 3784], "ζ = 1/2": [33, 33, 40, 40, 54, 54, 63, 63, 67, 67, 73, 73, 83, 83, 91, 91, 108, 108, 118, 118, 121, 121, 128, 128, 133, 133, 150, 150, 159, 159, "…", 3491, 3491, 3735, 3735, 3743, 3743, 3780, 3780, 3784, 3784]}}, "density_of_states": {"bin_width_cm-1": 200, "percent_of_modes": [22, 23, 17, 5, 10, 9, 0, 0, 0, 0, 0, 0, 0, 0, 0, 0, 2, 7, 5]}, "mean_frequency_cm-1": 900, "mean_frequency_by_element_cm-1": {"Ba": 95, "Sn": 196, "O": 393, "H": 1658}, "debye_temperature_of_the_mean_frequency_K": 1727, "widest_gap_cm-1": 2121, "branch_groups": [{"branches": 74, "range_cm-1": [0, 360], "kinetic_energy_percent": {"O": 63, "Ba": 16, "Sn": 14}}, {"branches": 2, "range_cm-1": [392, 404], "kinetic_energy_percent": {"O": 92}}, {"branches": 28, "range_cm-1": [420, 602], "kinetic_energy_percent": {"O": 70, "H": 23}}, {"branches": 4, "range_cm-1": [732, 765], "kinetic_energy_percent": {"H": 96}}, {"branches": 8, "range_cm-1": [789, 823], "kinetic_energy_percent": {"H": 94}}, {"branches": 8, "range_cm-1": [840, 900], "kinetic_energy_percent": {"H": 94}}, {"branches": 4, "range_cm-1": [910, 944], "kinetic_energy_percent": {"H": 93}}, {"branches": 8, "range_cm-1": [994, 1049], "kinetic_energy_percent": {"H": 94}}, {"branches": 4, "range_cm-1": [1073, 1096], "kinetic_energy_percent": {"H": 94}}, {"branches": 4, "range_cm-1": [1160, 1177], "kinetic_energy_percent": {"H": 95}}, {"branches": 4, "range_cm-1": [3298, 3324], "kinetic_energy_percent": {"H": 94}}, {"branches": 4, "range_cm-1": [3409, 3422], "kinetic_energy_percent": {"H": 94}}, {"branches": 8, "range_cm-1": [3458, 3505], "kinetic_energy_percent": {"H": 94}}, {"branches": 4, "range_cm-1": [3735, 3743], "kinetic_energy_percent": {"H": 94}}, {"branches": 4, "range_cm-1": [3779, 3784], "kinetic_energy_percent": {"H": 94}}], "zero_point_energy_meV_per_atom": 167.4, "vibrational_free_energy_meV_per_atom": {"50 K": 167, "100 K": 166, "200 K": 158, "298 K": 144, "600 K": 75, "1000 K": -62}, "vibrational_entropy_J_per_K_mol_atoms": {"50 K": 1.6, "100 K": 4.6, "200 K": 10.7, "298 K": 15.8, "600 K": 27.5, "1000 K": 37.6}, "isochoric_heat_capacity_J_per_K_mol_atoms": {"50 K": 2.8, "100 K": 6.3, "200 K": 11.3, "298 K": 14.4, "600 K": 18.8, "1000 K": 20.9}, "isochoric_specific_heat_at_298_K_J_per_g_K": 0.561, "mean_on_site_force_constant_N_per_m": {"Ba": 102, "Sn": 457, "O": 365, "H": 262}, "rms_displacement_along_one_axis_at_298_K_Å": null, "rms_displacement_along_one_axis_at_0_K_Å": null, "rms_displacement_by_axis_at_298_K_Å": null}, "structure": {"cell": {"a": 9.361, "b": 6.38, "c": 11.023, "beta": 118.27}, "sites": [["Ba", "4e", 0.1792, 0.0036, 0.7174], ["Sn", "2a", 0, 0, 0], ["Sn", "2d", 0.5, 0, 0.5], ["O", "4e", 0.0432, 0.5965, 0.693], ["O", "4e", 0.0901, 0.7123, 0.9807], ["O", "4e", 0.2213, 0.1486, 0.0818], ["O", "4e", 0.2873, 0.1585, 0.3944], ["O", "4e", 0.3726, 0.717, 0.455], ["O", "4e", 0.4946, 0.0214, 0.6886], ["H", "4e", 0.1309, 0.512, 0.7635], ["H", "4e", 0.1848, 0.7289, 0.9663], ["H", "4e", 0.261, 0.2211, 0.4632], ["H", "4e", 0.3088, 0.0713, 0.1569], ["H", "4e", 0.4241, 0.6223, 0.5319], ["H", "4e", 0.4904, 0.1696, 0.7051]], "relaxed_in": "r²SCAN", "starting_structure": "a measured one from the Crystallography Open Database"}, "ground_state": {"method": "r²SCAN", "program": "dft", "energy_above_hull_meV_per_atom": 0, "magnetic_order": "none"}, "notes_on_the_results": {"notes": ["The optical frequencies at Γ are without the shift of the longitudinal modes, which takes none above the highest.", "The zone's boundary is listed only where a wave doubles the cell. The softest mode there has 40% of its kinetic energy on Ba, 32% on Sn and 26% on O. H moves furthest.", "A mode at Γ or on the zone's boundary is too soft, beside the calculation's noise, to be sure of its frequency or that it's real, so the displacements are unsettled and may be far off, and the sums at 50 to 200 K are less sure than the rest."]}, "run_times": {"this_property": ["r²SCAN single point, 388 runs: from 8 s (56 atoms, 16 k-points) to 59 s (112 atoms, 8 k-points) on 16 vCPUs, summing to 3.1 h.", "r²SCAN DFPT permittivity and Born charges with their ground state (56 atoms, 18 k-points, further k-points of its own for the field's response): 97 s on 16 vCPUs (Intel Xeon).", "phonopy, phonon spectrum and thermal properties from given force constants (56 atoms): 58 s on 4 vCPUs (Intel Xeon).", "phonopy, phonon density of states from given force constants (56 atoms): 7 s on 4 vCPUs (Intel Xeon).", "phonopy, phonon dispersion from given force constants (56 atoms): 3 s on 4 vCPUs (Intel Xeon).", "Together these used 50 vCPU-hours."]}}